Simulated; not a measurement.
{"formula": "CaPdGa2Si", "space_group": "Cmcm", "property": "relaxed structure and formation energy", "method": {"name": "r²SCAN", "program": "dft", "known_error": "On alloys and other crystals with few anions or none in our tests, it missed measured formation enthalpies by 0.05 eV per atom and volumes by 1.5% on average. Its competing phases and elements may have used any of our builds. Put on one zero, their energies agreed within 0.13 meV per atom in nine of ten, but about one magnetic run in fifty ended in another state."}, "notes": ["A learned potential took the relaxation's first steps, and DFT finished it. No distortion of lower symmetry was looked for, except any that an order of spins or orbitals brings, so the crystal may be unstable against one.", "The hull is built from a list of measured and predicted phases of these elements, in the same method. Most of those were relaxed by a learned potential and then loosely by DFT, which in a few left the potential's cell as it was.", "In our tests the cohesive energies of 22 transition metals missed by 0.4 eV per atom on average, and a compound carries its elements' errors in proportion.", "The states at the Fermi level are averaged over about 0.1 eV.", "Our list of phases has no other structure of this formula, so none was compared."], "structure": {"cell": {"a": 6.37, "b": 10.147, "c": 5.713}, "sites": [["Ca", "4c", 0, 0.2336, 0.25], ["Pd", "4c", 0, 0.8909, 0.25], ["Ga", "8e", 0.2799, 0, 0], ["Si", "4c", 0, 0.6568, 0.25]], "relaxed_in": "r²SCAN", "before_relaxation": {"source": "a calculated one, made by putting other elements into a structure from the Materials Project or the Crystallography Open Database and relaxing it with the learned potential PET-OMat", "space_group": "Cmcm", "cell": {"a": 6.358, "b": 10.265, "c": 5.832}, "sites": [["Ca", "4c", 0, 0.2382, 0.25], ["Pd", "4c", 0, 0.8885, 0.25], ["Ga", "8e", 0.2773, 0, 0], ["Si", "4c", 0, 0.6588, 0.25]]}}, "values": {"formation_energy_eV_per_atom": -0.633, "energy_above_hull_meV_per_atom": 0, "cohesive_energy_eV_per_atom": 3.94, "band_gap_eV": 0.0, "states_at_fermi_level_per_eV_per_atom": 0.3, "unenhanced_sommerfeld_coefficient_mJ_per_K2_per_mol_of_atoms": 0.71, "density_g_per_cm3": 5.65, "volume_Å3_per_atom": 18.46, "magnetic_order": "none", "dimensions_of_bonding": 3, "is_polar": false, "nearest_neighbours_Å": {"Pd–Si": 2.38, "Pd–Ga": 2.54, "Ca–Si": 3.07}, "neighbours": {"Ca": "4 Si (2 at 3.07 and 2 at 3.28 Å), 5 Pd (2 at 3.12, 1 at 3.48 and 2 at 3.56 Å) and 8 Ga (4 at 3.29 and 4 at 3.36 Å)", "Pd": "1 Si at 2.38 Å, 4 Ga at 2.54 Å and 5 Ca (2 at 3.12, 1 at 3.48 and 2 at 3.56 Å)", "Ga": "2 Pd at 2.54 Å, 2 Si at 2.56 Å, 3 Ga (1 at 2.80 and 2 at 2.86 Å) and 4 Ca (2 at 3.29 and 2 at 3.36 Å)", "Si": "1 Pd at 2.38 Å, 4 Ga at 2.56 Å and 4 Ca (2 at 3.07 and 2 at 3.28 Å)"}, "shortest_distances_of_other_pairs_Å": {"Pd–Pd": 3.61}, "lowest_mixture_of_other_formulas": [{"formula": "CaPdGa3", "space_group": "Cmcm", "share_of_atoms": 0.667, "formation_energy_eV_per_atom": -0.653, "structure_is_by_analogy": true}, {"formula": "Ca2PdSi3", "space_group": "P6/mmm", "share_of_atoms": 0.133, "formation_energy_eV_per_atom": -0.733, "structure_is_by_analogy": true}, {"formula": "CaPd2Si2", "space_group": "I4/mmm", "share_of_atoms": 0.111, "formation_energy_eV_per_atom": -0.815, "structure_is_from": "the Materials Project"}, {"formula": "Si", "share_of_atoms": 0.089}], "energy_above_that_mixture_meV_per_atom": -9}, "notes_on_the_results": {"notes": ["The formation energy is relative to fcc Ca, fcc Pd (ferromagnetic in r²SCAN, unlike the real metal; the moments lower that metal by about 10 meV per Pd atom), α-Ga and diamond Si.", "No lower state came from starting with parallel or opposed spins."]}, "run_times": {"relaxation_and_ground_state": ["The learned potential PET-MAD, first guess at the structure, which DFT may not use (10 atoms): 16 s on 4 vCPUs (Intel Xeon).", "r²SCAN single point, 8 runs (10 atoms): from 9 s (216 k-points, light settings) to 25 s (504 k-points) on 4 vCPUs (AMD EPYC), summing to 2.0 min.", "r²SCAN single point, 4 runs (20 atoms, spin-polarised, light settings): from 13 s (90 k-points) to 16 s (96 k-points) on 16 vCPUs (AMD EPYC), summing to 58 s.", "r²SCAN relaxation, 2 runs (10 atoms): 10 s (192 k-points, 6 steps) and 11 s (504 k-points, 3 steps) on 16 vCPUs (AMD EPYC).", "r²SCAN single point with band energies (10 atoms, 240 k-points, bands at 211 k-points): 12 s on 16 vCPUs (AMD EPYC).", "Together these used 33 vCPU-minutes."]}}